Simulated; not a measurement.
{"formula": "LuNbO4", "space_group": "I4_1/a", "property": "point defect", "of": {"defect": "W on Nb's site"}, "method": {"name": "HSE06 supercell at one k-point, with the atoms held where r²SCAN left them after a search in PBEsol, and corrected for its size", "program": "VASP 6.6.1, with our DFT code for the band gap and the permittivities, and pydefect 0.10.1 for the correction"}, "notes": ["Charges from +1 to −1 were calculated, in a supercell of 60 atoms whose images lie 9.8 Å apart. There, at one mean-value k-point, away from Γ, VASP relaxed nine defect structures with PBEsol, and then, with r²SCAN, the best at each charge that the defect held. A relaxation stops, often at its first step in the second functional, once it is predicted to gain under 4 meV more in the first or 8 meV in the second, and that gain is counted. One that runs out of steps may have up to 50 meV left. The size correction (after Kumagai and Oba) uses a static permittivity of 15 to 23 by axis.", "Where W has a partly filled d or f shell, its levels are less sure, since its structures and spins come from semilocal functionals, and a hybrid too can misplace such a shell.", "Only the nearest neighbours are listed, so longer bonds may be left out.", "In such a compound of Nb, HSE06's gap may be too wide as well as too narrow, and the levels' depths err with it.", "The remaining notes are on the crystal's structure and ground state.", "In a wide-gap oxide of Ti, V, Nb, Ta, Mo or W, the gap in r²SCAN is typically 0 to 15% below the measured edge of absorption, by our tests."], "caution": "Some of these results are doubtful; see the notes after them.", "structure": {"origin_choice": 2, "cell": {"a": 5.134, "c": 10.816}, "sites": [["Lu", "4a", 0, 0.25, 0.125], ["Nb", "4b", 0, 0.25, 0.625], ["O", "16f", 0.1828, 0.0024, 0.2845]], "relaxed_in": "r²SCAN", "starting_structure": "a guess, made by putting other elements into another crystal's structure, and relaxing or resizing it with learned potentials"}, "values": {"host_band_gap_eV": 5.35, "stable_charges": [1, 0], "further_charges_may_be_stable": true, "transition_levels": [{"charges": "+1/0", "above_valence_band_eV": 3.9, "below_conduction_band_eV": 1.45}]}, "ground_state": {"method": "r²SCAN", "program": "our DFT code", "energy_above_hull_meV_per_atom": 0, "magnetic_order": "none"}, "notes_on_the_results": {"notes": ["VASP then ran HSE06 on three of the defect's structures and on the perfect cell, with the atoms held. Those are the states that were stable in r²SCAN or might become so, with any other spin that lay lowest in PBEsol but that neither of the two could hold, and the hybrid hasn't tested any other charge. The valence-band top is the perfect cell's highest level, moved by r²SCAN's step from its k-point to the true top, and the gap of 5.4 eV is HSE06's by our DFT code.", "The study in r²SCAN has these doubts. At a charge of −1, but for the move of the conduction-band bottom to HSE06's, electrons are bound hardly more deeply than in the perfect crystal, if at all, and may lie on the host. So that charge isn't counted. Whether a charge more negative than 0 is stable isn't known, since that turns on an energy that this method can't give. The hybrid ran only on its structures, so a level beside a charge of −1 isn't settled here either.", "As the Fermi level rises through the gap, the defect's charge goes from +1 to 0. (+1/0) lies 3.90 eV above the valence-band top and 1.45 eV below the conduction-band bottom. No negative state was found to be stable in the gap (though the crossing (0/−1) lies only 0.31 eV inside the conduction band).", "Counting from the valence-band top, the study from r²SCAN's energies, in the same gap, has (+1/0) at 3.98 eV; (0/−1) at 5.14 eV. Not all of that study's levels are settled.", "At a charge of +1, it has 4 O at 1.81 Å, where Nb had 4 O at 1.88 Å. At a charge of 0, with one unpaired electron and 84% of the atoms' spin on one W, it has 4 O at 1.86 Å, where Nb had 4 O at 1.88 Å.", "At a charge of −1, HSE06 leaves a force of 0.9 eV/Å, net of any in the perfect cell, on an atom of a localised state that misses being stable by 0.31 eV, so that state might gain up to some tenths of an eV by relaxing.", "Another form of this crystal is 2 meV per atom lower, so this one may be unstable to a distortion that this supercell can't hold."], "on_the_method": {"known_error": "Twenty donors' levels were 0.13 eV from measured ones on average, but the eight deeper than 0.1 eV were 0.3 off and the worst 1.2."}}, "run_times": {"this_property": ["Our DFT code, r²SCAN single point (12 atoms, 75 k-points): 7 s on 4 vCPUs (AMD EPYC).", "Our DFT code, HSE06 single point with band energies (12 atoms, 32 k-points, bands at 2 k-points): 26 s on 16 vCPUs (AMD EPYC).", "Our DFT code, r²SCAN single point with band energies (12 atoms, 128 k-points, bands at 4 k-points): 8 s on 4 vCPUs (AMD EPYC).", "Our DFT code, r²SCAN DFPT Γ-point phonons, permittivity and Born charges with their ground state (12 atoms, 75 k-points, further k-points of its own for the field's response): 24 s on 16 vCPUs (AMD EPYC).", "pydefect, finite-size charge corrections, 11 runs: 2 to 3 s each on 4 vCPUs (AMD EPYC), summing to 31 s.", "Its runs, timed or not, include those on the perfect crystal, and the semilocal search for the defect's structures."]}}